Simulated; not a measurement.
{"material": "Nb₅Sb₄ on SiGe(001)", "family": "metallic compounds on silicon and germanium", "design": {"semiconductor": "SiGe", "face": "(001)", "contact": "Nb5Sb4"}, "name": "Nb₅Sb₄ on SiGe(001)", "semiconductor": "SiGe", "semiconductor_face": "(001)", "contact": "Nb5Sb4", "contact_structure": "relaxed from COD 1538078", "contact_space_group": "I4/m", "spin": "none, so any magnetic order is left out", "terminating_element": null, "segregated_element": null, "method": "Periodic cells of alternating semiconductor and contact, each with two interfaces and its own orientation of the contact, which takes the strain. The learned potential PET-MAD chose each cell's endings and arrangement. Our DFT code then relaxed all but the semiconductor's middle in r²SCAN (PAW, 480 eV). A barrier joins r²SCAN's Fermi level to the bulk's HSE06 band edges through the electrostatic potential in that middle, with spin–orbit coupling in the valence edge. It and the interface energy are means of the cell's two interfaces. The interface energy is against the bulk semiconductor and the strained contact, whose strain energy is the learned potential's, at the chemical potentials given, which are in the middle of any range that is left free, and against the pure element for any added atoms. That with no reservoir has each cell at the potentials that favour it least, of those that the two crystals allow. A relaxation has settled once its forces are under 0.12 eV/Å and the next step promises under 0.03 eV, or once they are under 0.35 eV/Å and two steps have gained under 0.03 eV.", "check_against_measurements": {"summary": "This method failed its comparison with measurements on such contacts. Against published barriers of 12 compound contacts on Si and Ge, half of them sputtered nitrides and most with one reading, it was 0.30 eV off (root mean square). The difference between two contacts was 0.36 eV off, which is worse than the 0.26 eV of predicting none, and had the right sign in only 7 of 18 pairs that differ by 0.2 eV or more. Three of the nitrides, including the worst miss, had an amorphous layer at the interface, which the calculation lacks, but it fails without them too. SiGe and interface energies are unchecked. So these values are this method's, and aren't known to be a real contact's.", "properties": {}}, "notes": ["with one cell, the barrier is that of the arrangement found, and another search could give a different one", "every interface is clean and at 0 K; the search lets the outer 3 to 4 Å of each crystal mix, which for a reactive metal can take up most or all of the contact, as that may be only 11 Å thick", "the search is short and can miss the lowest arrangement, and the barriers have no image lowering or band bending", "the k-mesh is shifted to leave out the zone's centre, so states at a band's very edge aren't sampled; a negative barrier means that the Fermi level lies in the band, and its size is rough", "VASP supplied the band edges' small steps from the k-mesh to the true extrema, and the spin–orbit shift", "SiGe is an ordered crystal, which stands for the alloy with equal parts"], "electron_barrier_eV": 0.6, "hole_barrier_eV": 0.43, "hse06_band_gap_eV": 1.03, "interface_energy_J_per_m2": 0.93, "interface_energy_with_no_reservoir_J_per_m2": 1.0, "values_are": "means over the cells", "cells_without_a_result": 0, "barrier_standard_error_eV": 0.14, "barrier_standard_error_is": "from the 0.14 eV by which such a contact's cells usually scatter", "chemical_potentials_against_the_elements_eV": {"Si": 0.01, "Ge": 0.01, "Nb": -0.33, "Sb": -0.41}, "cells": [{"contact_face": "(101)", "contact_strains_percent": [6.8, 0.9], "area_angstrom2": 61.5, "formula": "Ge34Nb19Sb14Si34", "electron_barrier_eV": 0.6, "hole_barrier_eV": 0.43, "interface_energy_J_per_m2": 0.93, "k_mesh": [4, 4, 1], "largest_force_eV_per_angstrom": 0.09, "relaxation_settled": true, "thickest_mixed_layer_angstrom": 0.2, "contact_atoms": 33, "contact_atoms_over_3.6_angstrom_from_the_semiconductors": 16, "structure_from_the_learned_potential": {"lattice_angstrom": [[7.841, 0.0, 0.0], [0.0, 7.841, 0.0], [2.116, 0.973, 35.408]], "species": ["Sb", "Nb", "Sb", "Sb", "Nb", "Nb", "Nb", "Nb", "Si", "Si", "Sb", "Ge", "Ge", "Ge", "Ge", "Si", "Si", "Si", "Si", "Ge", "Ge", "Ge", "Ge", "Si", "Si", "Si", "Si", "Ge", "Ge", "Ge", "Ge", "Si", "Si", "Si", "Si", "Ge", "Ge", "Ge", "Ge", "Si", "Si", "Si", "Si", "Ge", "Ge", "Ge", "Ge", "Si", "Si", "Si", "Si", "Ge", "Ge", "Ge", "Ge", "Si", "Si", "Si", "Si", "Ge", "Ge", "Ge", "Ge", "Si", "Si", "Si", "Si", "Ge", "Ge", "Ge", "Ge", "Si", "Si", "Si", "Si", "Ge", "Sb", "Ge", "Nb", "Nb", "Nb", "Sb", "Nb", "Sb", "Nb", "Sb", "Sb", "Nb", "Nb", "Nb", "Nb", "Sb", "Sb", "Nb", "Sb", "Sb", "Nb", "Nb", "Nb", "Nb", "Sb"], "cartesian_positions_angstrom": [[3.954, 5.892, -14.686], [5.645, 3.23, -14.564], [7.402, 0.684, -14.177], [3.099, 1.721, -13.385], [6.571, 6.0, -13.315], [0.578, 3.026, -13.087], [3.891, 4.326, -12.349], [5.555, 1.386, -12.025], [6.318, 3.861, -12.016], [4.522, 6.877, -11.886], [1.299, 5.464, -11.786], [7.043, 7.1, -10.863], [0.152, 1.686, -10.655], [3.842, 2.524, -10.293], [4.009, 5.368, -9.922], [5.967, 2.015, -9.154], [1.837, 5.768, -9.09], [1.915, 1.892, -9.017], [6.036, 6.027, -8.919], [6.023, 3.949, -7.673], [1.916, 7.754, -7.669], [1.913, 3.861, -7.624], [5.832, 0.132, -7.599], [3.968, 3.922, -6.308], [3.873, 0.002, -6.243], [0.032, 3.909, -6.191], [-0.029, 0.014, -6.246], [3.921, 5.881, -4.852], [3.921, 1.96, -4.852], [0.0, 5.881, -4.852], [0.0, 1.96, -4.852], [5.881, 1.96, -3.465], [5.881, 5.881, -3.465], [1.96, 1.96, -3.465], [1.96, 5.881, -3.465], [5.881, 3.921, -2.079], [5.881, 0.0, -2.079], [1.96, 3.921, -2.079], [1.96, 0.0, -2.079], [0.0, 0.0, -0.693], [0.0, 3.921, -0.693], [3.921, 0.0, -0.693], [3.921, 3.921, -0.693], [0.0, 1.96, 0.693], [0.0, 5.881, 0.693], [3.921, 1.96, 0.693], [3.921, 5.881, 0.693], [1.96, 5.881, 2.079], [1.96, 1.96, 2.079], [5.881, 5.881, 2.079], [5.881, 1.96, 2.079], [1.96, 0.0, 3.465], [1.96, 3.921, 3.465], [5.881, 0.0, 3.465], [5.881, 3.921, 3.465], [3.921, 3.921, 4.852], [3.921, 0.0, 4.852], [7.841, 3.921, 4.852], [7.841, 0.0, 4.852], [3.943, 5.867, 6.25], [3.908, 1.971, 6.185], [7.888, 5.877, 6.235], [7.8, 1.959, 6.307], [5.932, 5.775, 7.603], [2.024, 2.031, 7.614], [1.989, 5.937, 7.668], [5.747, 1.906, 7.699], [5.727, 7.69, 8.986], [2.08, 0.098, 9.018], [2.004, 3.973, 9.046], [5.762, 3.87, 9.1], [7.795, 0.707, 9.869], [7.884, 3.212, 10.255], [3.798, 4.306, 10.675], [4.692, 6.544, 10.924], [7.338, 6.814, 11.668], [2.62, 0.298, 11.784], [5.481, 1.916, 11.862], [6.232, 4.45, 11.929], [0.128, 1.532, 12.323], [3.346, 2.807, 12.964], [0.87, 4.154, 13.298], [5.236, 7.614, 13.271], [4.376, 5.123, 14.1], [6.134, 2.594, 14.447], [7.831, 7.771, 14.622], [3.576, 1.016, 15.222], [6.989, 5.195, 15.348], [1.055, 2.384, 15.56], [4.157, 3.553, 16.422], [6.05, 0.752, 16.663], [1.66, 4.957, 16.654], [5.227, 5.99, 17.436], [6.946, 3.397, 17.658], [0.825, 0.808, 17.881], [4.402, 1.846, 18.671], [7.843, 6.044, 18.658], [1.9, 3.237, 18.901], [5.003, 4.425, 19.754], [6.91, 1.6, 19.972], [2.486, 5.792, 20.083]]}, "structure_relaxed_in_r2scan": {"lattice_angstrom": [[7.841, 0.0, 0.0], [0.0, 7.841, 0.0], [2.181, 0.947, 35.402]], "species": ["Sb", "Nb", "Sb", "Sb", "Nb", "Nb", "Nb", "Nb", "Si", "Si", "Sb", "Ge", "Ge", "Ge", "Ge", "Si", "Si", "Si", "Si", "Ge", "Ge", "Ge", "Ge", "Si", "Si", "Si", "Si", "Ge", "Ge", "Ge", "Ge", "Si", "Si", "Si", "Si", "Ge", "Ge", "Ge", "Ge", "Si", "Si", "Si", "Si", "Ge", "Ge", "Ge", "Ge", "Si", "Si", "Si", "Si", "Ge", "Ge", "Ge", "Ge", "Si", "Si", "Si", "Si", "Ge", "Ge", "Ge", "Ge", "Si", "Si", "Si", "Si", "Ge", "Ge", "Ge", "Ge", "Si", "Si", "Si", "Si", "Ge", "Sb", "Ge", "Nb", "Nb", "Nb", "Sb", "Nb", "Sb", "Nb", "Sb", "Sb", "Nb", "Nb", "Nb", "Nb", "Sb", "Sb", "Nb", "Sb", "Sb", "Nb", "Nb", "Nb", "Nb", "Sb"], "cartesian_positions_angstrom": [[3.903, 5.916, -14.7], [5.642, 3.244, -14.514], [7.404, 0.69, -14.206], [3.068, 1.727, -13.37], [6.529, 6.019, -13.403], [0.558, 3.04, -13.113], [3.886, 4.347, -12.344], [5.554, 1.364, -12.06], [6.316, 3.902, -11.998], [4.576, 6.884, -11.885], [1.274, 5.48, -11.835], [7.034, 7.108, -10.9], [0.109, 1.708, -10.669], [3.883, 2.518, -10.27], [4.003, 5.31, -9.926], [5.944, 1.994, -9.114], [1.85, 5.77, -9.096], [1.917, 1.902, -9.044], [6.03, 6.004, -8.943], [6.041, 3.942, -7.662], [1.914, 7.768, -7.69], [1.905, 3.855, -7.632], [5.838, 0.098, -7.597], [3.967, 3.923, -6.31], [3.871, -0.002, -6.248], [0.041, 3.908, -6.176], [-0.019, 0.015, -6.249], [3.921, 5.881, -4.852], [3.921, 1.96, -4.852], [0.0, 5.881, -4.852], [0.0, 1.96, -4.852], [5.881, 1.96, -3.465], [5.881, 5.881, -3.465], [1.96, 1.96, -3.465], [1.96, 5.881, -3.465], [5.881, 3.921, -2.079], [5.881, 0.0, -2.079], [1.96, 3.921, -2.079], [1.96, 0.0, -2.079], [0.0, 0.0, -0.693], [0.0, 3.921, -0.693], [3.921, 0.0, -0.693], [3.921, 3.921, -0.693], [0.0, 1.96, 0.693], [0.0, 5.881, 0.693], [3.921, 1.96, 0.693], [3.921, 5.881, 0.693], [1.96, 5.881, 2.079], [1.96, 1.96, 2.079], [5.881, 5.881, 2.079], [5.881, 1.96, 2.079], [1.96, 0.0, 3.465], [1.96, 3.921, 3.465], [5.881, 0.0, 3.465], [5.881, 3.921, 3.465], [3.921, 3.921, 4.852], [3.921, 0.0, 4.852], [7.841, 3.921, 4.852], [7.841, 0.0, 4.852], [3.937, 5.865, 6.257], [3.904, 1.973, 6.17], [7.89, 5.88, 6.24], [7.794, 1.959, 6.32], [5.932, 5.796, 7.6], [2.038, 2.037, 7.612], [1.992, 5.915, 7.687], [5.721, 1.922, 7.691], [5.71, 7.702, 8.99], [2.025, 0.101, 9.019], [2.006, 3.957, 9.076], [5.767, 3.893, 9.109], [7.76, 0.743, 9.882], [7.849, 3.192, 10.213], [3.792, 4.318, 10.727], [4.688, 6.561, 10.956], [7.295, 6.8, 11.693], [2.638, 0.343, 11.764], [5.45, 1.91, 11.842], [6.219, 4.468, 11.959], [0.096, 1.52, 12.336], [3.353, 2.816, 13.014], [0.872, 4.143, 13.286], [5.27, 7.636, 13.35], [4.372, 5.144, 14.126], [6.132, 2.604, 14.423], [7.881, 7.772, 14.641], [3.59, 1.013, 15.267], [7.001, 5.207, 15.342], [1.084, 2.39, 15.539], [4.182, 3.562, 16.432], [6.09, 0.767, 16.68], [1.679, 4.964, 16.649], [5.236, 5.992, 17.445], [6.974, 3.397, 17.661], [0.873, 0.806, 17.874], [4.43, 1.84, 18.672], [7.862, 6.029, 18.645], [1.926, 3.226, 18.883], [5.034, 4.416, 19.781], [6.948, 1.592, 19.971], [2.532, 5.782, 20.035]]}}], "notes_on_the_results": {"notes": ["the search could add or remove atoms at the chemical potentials given, as if from a reservoir, and the interface energy includes what that gained; had the two crystals been their only source, with pure elements left over, the same cells would give 1.00 J/m², or less if those elements reacted in turn"]}, "run_times": ["structure search with the learned potential PET-MAD (101 atoms): 487 s on 16 vCPUs (AMD EPYC).", "r²SCAN relaxation in our DFT code (101 atoms): 128 s on 16 vCPUs (Intel Xeon).", "r²SCAN single point in our DFT code (101 atoms): 280 s on 16 vCPUs (AMD EPYC)."]}